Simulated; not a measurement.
{"formula": "ScTaAl2", "space_group": "Pmmm", "property": "magnetic ground state among collinear orders", "method": {"name": "r²SCAN", "program": "dft", "known_error": "On metals with no moment on V to Ni or in an f shell in our tests, it told rightly whether a magnet has a net moment or is an antiferromagnet in 4 of 7, gave moments to 7 of 18 that have no magnetic order, and made weak magnets' moments several times too large. Its competing phases and elements may have used any of our builds. Put on one zero, their energies agreed within 0.13 meV per atom in nine of ten, but about one magnetic run in fifty ended in another state."}, "notes": ["The moments are spins alone, and a site's is that within a sphere whose radius is about 0.4 of its atom's shortest bond.", "The values with spin–orbit coupling rest on a further run, with no atom moved and the spins started along c. All the others leave it out.", "r²SCAN can give a metal moments that are too large, or that the real one lacks, and can choose the wrong order."], "caution": "Some of these results are doubtful; see the notes after them.", "structure": {"cell": {"a": 2.917, "b": 4.086, "c": 5.949}, "sites": [["Sc", "1a", 0, 0, 0], ["Ta", "1c", 0, 0, 0.5], ["Al", "2t", 0.5, 0.5, 0.2704]], "relaxed_in": "r²SCAN", "starting_structure": "a calculated one from the Alexandria database"}, "values": {"magnetic_order": "antiferromagnetic", "kind_of_order_is_decided_in_this_method": false, "net_moment_μB_per_formula_unit": 0.0, "site_moments_μB": {"Sc": [0.27, -0.27]}, "with_spin_orbit": {"sizes_of_spin_moments_μB": {"Sc": 0.25}}, "without_it_on_the_same_k_points": {"sizes_of_spin_moments_μB": {"Sc": 0.25}}, "list_of_orders": [{"order": "the ground state's order (spins opposed in none of the Sc–Sc pairs at 4.09 Å and all at 5.94 Å)", "energy_meV_per_magnetic_atom": -3.0}, {"order": "spins opposed in all of the Sc–Sc pairs at 4.09 Å and all at 5.94 Å", "energy_meV_per_magnetic_atom": -1.8}, {"order": "parallel spins", "energy_meV_per_magnetic_atom": 0}, {"order": "spins opposed in all of the Sc–Sc pairs at 4.09 Å and none at 5.94 Å", "energy_meV_per_magnetic_atom": 2.9}]}, "ground_state": {"method": "r²SCAN", "program": "dft", "energy_above_hull_meV_per_atom": 96}, "notes_on_the_results": {"notes": ["By their coarse meshes of k-points, the list's energies can be several meV off.", "The magnetic order is undecided, since the lowest states are too close to rank with confidence. One of them has a net moment of 0.4 μB per formula unit, and the values are for another. Spins are parallel out to 5.83 Å, and opposed in all of the Sc–Sc pairs at 5.95 Å and in all at 6.63 Å. The spins form alternating (001) layers, 5.9 Å apart.", "This is the lowest state found from nine collinear starts. The list's distances and energies, per Sc, are from rougher runs with fewer k-points, on the structure relaxed from parallel spins. With the two compared states relaxed and with the full k-points, this state lies 2.1 meV per Sc below parallel spins. The list leaves out the state without moments, which lies at +22."]}}